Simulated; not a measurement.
{"formula": "Tl4WF7", "space_group": "C2/m", "property": "magnetic ordering temperature, exchange couplings and magnons", "method": {"name": "r²SCAN+U (U = 3 eV on W) fit to collinear orders' energies, with a classical Monte Carlo", "program": "The DFT code and UppASD 6.0.2", "known_error": "On oxides and fluorides with a U it was mostly too low, and came within a quarter of the measured ordering temperature for 7 of 9 in our first test but only 1 of 11 in a second, where it gave 0.1 to 2 times the measured one, and it was far too high for a ferromagnetic iodide."}, "notes": ["The couplings are from the energies of collinear orders, with the relaxed crystal held. 8 runs were made, in cells of up to 24 atoms. The k-meshes have 24 points.", "The Curie–Weiss temperature is much rougher than an ordering temperature, and can have the wrong sign where couplings compete.", "A coupling's neighbours are the number of such pairs that an atom of its first site has, on average.", "With the same couplings, quantum spins S would have mean-field and Curie–Weiss temperatures (S + 1)/S times as large as these classical ones.", "With a U the couplings and magnons may still be too strong. Classical spins order too low, which can hide that in the temperature.", "The values leave out spin–orbit coupling.", "The remaining notes are on the crystal's structure and ground state.", "The gap in r²SCAN+U may be too narrow, but a U on Mo or W can also open a gap in a crystal that is really a metal.", "The magnetic orders were compared without spin–orbit coupling, which is strong on W, and can change which is lowest.", "r²SCAN+U can choose the wrong magnetic order, or give one to a crystal that really has none."], "caution": "Some of these results are doubtful; see the notes after them.", "values": {"neel_temperature_K": null, "mean_field_temperature_K": 118, "curie_weiss_temperature_K": -118, "model_keeps_the_order": true, "magnon_bandwidth_meV": 20, "fastest_magnon_speed_km_per_s": 13, "mean_spins_with_what_they_induce_μB": {"W": 3.0}, "chief_couplings": [{"pair": "W–W", "distance_Å": 4.18, "neighbours": 2, "spins": "opposed", "J_meV": -15.3}, {"pair": "W–W", "distance_Å": 6.68, "neighbours": 4, "spins": "half opposed", "J_meV": 0.01}, {"pair": "W–W", "distance_Å": 9.61, "neighbours": 4, "spins": "half opposed", "J_meV": 0.0}]}, "structure": {"cell": {"a": 12.694, "b": 4.182, "c": 10.88, "beta": 120.8}, "sites": [["Tl", "4i", 0.1861, 0, 0.7955], ["Tl", "4i", 0.4041, 0, 0.5957], ["W", "2a", 0, 0, 0], ["F", "2b", 0, 0.5, 0], ["F", "4i", 0.0553, 0, 0.2142], ["F", "4i", 0.1829, 0, 0.0548], ["F", "4i", 0.2062, 0, 0.5691]], "relaxed_in": "r²SCAN+U (U = 3 eV on W)", "starting_structure": "a calculated one from the Alexandria database"}, "ground_state": {"method": "r²SCAN+U", "program": "dft", "energy_above_hull_meV_per_atom": 60, "magnetic_order": "antiferromagnetic"}, "notes_on_the_results": {"notes": ["They are fitted to E = −Σ J e·e over pairs of unit vectors, so a positive J favours parallel spins. There are 3 couplings, out to 9.6 Å, which take in those of longer bonds. The fit has no separate term for one bond within that reach, at 8.36 Å, so its coupling is either missing or taken in by others. The fit misses the energies by 0.00 meV per spin, where those energies span 31 meV per spin.", "All of one atom's couplings add up to: W +30.5 meV. In such a sum each counts as positive where it favours this order. In the model, parallel spins lie 30 meV per spin above this order, with the structure held.", "In the model this order is stable against every small turn, so no spiral, canting or other order lies lower.", "In a classical Monte Carlo (UppASD) it orders at 3.6 K, against 118 K in mean field. Its couplings of over a twentieth of the strongest join the spins only into chains. The Monte Carlo's figure then rests on what little holds the order together, and on the shape of the sample that was simulated, so it isn't given as a value. Whether and where the real crystal orders would also depend on quantum fluctuations and on the anisotropy, which is left out.", "The magnons are from linear spin-wave theory without anisotropy. The long waves' speed in the slowest direction couldn't be settled.", "The remaining notes are on the crystal's structure and ground state.", "The lowest calculated mixture of competing phases rests on the fitted energy of W, with which that metal's compounds are usually off by 0.1 eV for each of its atoms, and seldom by over 0.3. Alloys and other metal-rich compounds of W are left out in r²SCAN+U, and one of them might lower the mixture."]}, "run_times": {"this_property": ["r²SCAN+U single point, 8 runs (24 atoms, 24 k-points, spin-polarised): 10 to 34 s each on 16 vCPUs, summing to 2.0 min.", "UppASD, classical Heisenberg Monte Carlo temperature scan with the model's ground state and spin waves (2 spins and 10 couplings per cell, supercells of some thousands of spins): 31 s on 16 vCPUs (AMD EPYC).", "Together these used 40 vCPU-minutes."]}}